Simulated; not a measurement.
{"formula": "Ca2RhIr3P4", "space_group": "P-4m2", "property": "Mössbauer parameters", "of": {"nucleus": "193Ir"}, "method": {"name": "r²SCAN", "program": "our DFT code", "known_error": "These runs use's own PAW data, which differ from the ground state's."}, "notes": ["Spin–orbit coupling is left out, which can move the gradients at and beside Ir. In our tests it moved some heavy elements' by next to nothing, and Bi's in Bi₂Se₃ by over half."], "values": {"sites": {"Ir1": {"isomer_shift_mm_per_s": -0.75, "quadrupole_splitting_mm_per_s": -0.69, "Vzz_1e21_V_per_m2": -4.47, "asymmetry": 0, "Vzz_axis": "along c"}, "Ir2": {"isomer_shift_mm_per_s": 0.83, "quadrupole_splitting_mm_per_s": -0.83, "Vzz_1e21_V_per_m2": -5.35, "asymmetry": 0.07, "Vzz_axis": "along c (towards a neighbouring P)"}}, "mean_isomer_shift_mm_per_s": 0.31}, "structure": {"cell": {"a": 4.117, "c": 9.52}, "sites": [["Ca", "2g", 0, 0.5, 0.2596], ["Rh", "1a", 0, 0, 0], ["Ir", "1b", 0.5, 0.5, 0], ["Ir", "2g", 0, 0.5, 0.6171], ["P", "1c", 0.5, 0.5, 0.5], ["P", "1d", 0, 0, 0.5], ["P", "2g", 0, 0.5, 0.8631]], "relaxed_in": "r²SCAN", "starting_structure": "a calculated one from the Alexandria database"}, "ground_state": {"method": "r²SCAN", "program": "our DFT code", "energy_above_hull_meV_per_atom": 77, "magnetic_order": "none"}, "repeats": [{"of": "a Mössbauer calculation", "report": ["Mössbauer parameters of ¹⁹³Ir, by VASP in r²SCAN, for the crystal at rest and without moments. Every atom is held where it was in our DFT code's calculation of the quadrupole splitting.", "Ir1: quadrupole splitting +0.48 mm/s, from Vzz = +3.11 along c and η = 0.", "Ir2: quadrupole splitting −0.66 mm/s, from Vzz = −4.30 along c (towards a neighbouring P) and η = 0.00.", "Vzz is in 10²¹ V/m², and the splitting is for Q = +751 mb.", "Spin–orbit coupling is left out, which can move the gradients at and beside Ir.", "By ABINIT in r²SCAN, with every atom held where it was in our DFT code's calculation, the isomer shift of ¹⁹³Ir is −0.73 mm/s at Ir1 and +0.86 mm/s at Ir2, with a mean of +0.33. ABINIT freezes the core electrons, so it has a straight-line calibration of its own, which misses 7 measured sites by 0.18 mm/s on average.", "ABINIT's shift is for our DFT code's structure, and comes from a line of its own, fitted to nearly the same measured crystals. The number of sites follows from the structure, which the repeat holds, so it isn't checked.", "In our repeats of about 150 crystals, VASP's gradients of over 10²¹ V/m² at Os to Hg differed in size from those of our DFT code by a median 19%, and were the larger four times in five."]}], "notes_on_the_results": {"notes": ["The parameters are for atoms at rest. Velocities are for the γ ray of 73 keV. The splitting has the sign of eQVzz, for the ground level's tabulated quadrupole moment Q of +751 mb (Stone, IAEA, INDC(NDS)-0833, 2021). A site's number counts its element's sites in the structure's order.", "By Löwdin's projections in our DFT code, Ir1's d orbitals hold 8.08 electrons, and dxy + dx²−y² − (dxz + dyz)/2 − dz² is −0.20, with z along the axis of Vzz; Ir2's d orbitals hold 8.06 electrons, and dxy + dx²−y² − (dxz + dyz)/2 − dz² is −0.14, with z along the axis of Vzz. These counts move charge from anions to cations, so they compare only between sites with like neighbours, and to about 0.03 electron. A positive imbalance makes Vzz more positive, but uneven p orbitals, which aren't counted, often outweigh it.", "The isomer shift is against Ir metal, from the density at the nucleus by a straight line that is fitted to the measured shifts of 7 sites. So few sites make the known error itself unsure, and five of them are complex ions, which we calculated in salts of our own choice."]}, "run_times": {"this_property": ["Our DFT code, r²SCAN single point with electric field gradients (10 atoms, 2,352 k-points): 1.8 min on 4 vCPUs (Intel Xeon).", "Our DFT code, r²SCAN single point with electric field gradients on a coarser k-mesh as a check (10 atoms, 1,152 k-points): 86 s on 4 vCPUs (Intel Xeon).", "Our DFT code, r²SCAN single point (10 atoms, 576 k-points): 34 s on 4 vCPUs (AMD EPYC).", "Together these used 15 vCPU-minutes."]}}